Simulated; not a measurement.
{"material": "Ru(0001) on LiCl(001) (rock salt structure)", "family": "metal films on oxides and halides", "design": {"metal": "Ru(0001)", "substrate": "LiCl(001)"}, "interface": "Ru(0001) on LiCl(001) (rock salt structure)", "metal_structure": "hcp", "model": "A clean film on a clean face, at 0 K. It is strained to a common cell with at least six of its atoms to a layer, and never to a smaller one or a multiple of that, even where the two lattices match, so it usually meets the face at many different sites. The work of adhesion is the work to part them, or twice the metal's surface energy if that is less. The contact angle follows from it by the Young–Dupré equation.", "method": "r²SCAN+rVV10 with PAW at 450 eV, in the DFT code. The learned potential PET-MAD searched for the face's reconstruction and the film's placing, and DFT relaxed the lowest that it found, with the ceramic's lower half held and the film's outer layers rigid. There is no dipole correction. Each material's crystal and surface energy, and an insulator's band edges, were calculated once beforehand, and aren't among this design's timed runs.", "check_against_measurements": {"summary": "The work of adhesion was compared with published wetting, mostly read at second hand (Harding 1970, Ogino 1973, Li 1992, Gladkikh 2015, and others). Nearly all is of liquid drops, whose works were divided by 0.78, the median ratio of the liquids' measured tensions to the calculated surface energies. On 46 pairs, changes were 0.73 J/m² off, against 0.84 for predicting none, but changes of substrate alone were no better than predicting none, and Fe, Co and Ni on silica came out about 1 J/m² too low. So the least change is supported only for a change of metal. A single contact angle, fitted to all pairs, does better, at 0.60. Pairs that reacted in the laboratory were left out, though some are allowed here, such as Ti on MgO. The angle was not scored, and the height and the barrier are unchecked. Three pairs that were found later, on Y₂O₃ and BaTiO₃, were missed by 0.4 to 0.6 J/m², and leave those figures nearly as they are. Only 16 of the listed crystals were compared, so the rest are unchecked, as are films of Sb, Bi and compounds.", "properties": {"work of adhesion": {"bar": "missed, with an error in a change of 0.73 J/m² where at most 0.45 was allowed, and 73% of signs right where 80% were needed", "least_change_taken_as_resolved": "0.8 J/m²"}}, "failed": {"a work of adhesion's change between two substrates": "an error in a change of 0.68 J/m², against a bar of 0.45 and 0.60 for predicting no change"}}, "work_of_adhesion_J_per_m2": 0.52, "work_to_part_J_per_m2": 0.52, "work_to_part_before_sides_relax_J_per_m2": 0.6, "work_to_part_by_PET_MAD_J_per_m2": 0.27, "given_back_as_sides_relax_J_per_m2": {"film": 0.03, "ceramic": 0.05}, "contact_angle_degrees": 147, "metal_surface_energy_J_per_m2": 3.24, "ceramic_surface_energy_mean_of_both_faces_J_per_m2": 0.29, "first_layer_above_highest_ceramic_atom_angstrom": 2.75, "first_layer_to_nearest_ceramic_atom": {"Ru–Cl": {"least_angstrom": 2.77, "mean_angstrom": 3.18, "film_atoms": 12, "film_atoms_near_the_least": 4, "near_means_within_angstrom": 0.35}, "Ru–Li": {"least_angstrom": 2.96, "mean_angstrom": 3.16, "film_atoms": 12, "film_atoms_near_the_least": 10, "near_means_within_angstrom": 0.35}}, "in_the_top_angstrom_of_a_cell_of_the_bare_face": "1 Cl and 1 Li", "area_angstrom2": 77.4, "film_principal_strains": [0.0478, -0.0216], "angle_as_laid_between_film_shortest_in_plane_bond_and_face_shortest_repeat_degrees": 0.0, "k_mesh": [3, 3, 1], "electron_barrier_with_HSE06_edges_eV": 3.62, "ceramic_HSE06_gap_on_its_mesh_eV": 7.91, "barrier_range_over_the_middle_atoms_eV": 0.18, "barrier_definition": "The bulk's HSE06 conduction edge, lined up on the electrostatic potential at the slab's middle atoms, less the slab's r²SCAN+rVV10 Fermi level. The range is the span of those atoms' line-ups. That span is between single sites of a thin, relaxed slab, and isn't the mean's error. In 173 test designs the innermost atoms alone moved the mean by at most about 0.25 eV.", "bulk_HSE06_and_r2SCAN_edges_seconds_on_16_CPUs": 10, "crystals": ["LiCl is indexed in Fm-3m, with a = 5.080 Å, as DFT relaxed it. It started from the Crystallography Open Database's entry 1010326, which PET-MAD relaxed first."], "structure_relaxed_by_PET_MAD": {"cell_angstrom": [[3.592, 7.184, 0.0], [-7.184, 7.184, 0.0], [0.0, 0.0, 27.929]], "elements": ["Cl", "Cl", "Cl", "Cl", "Cl", "Cl", "Li", "Li", "Li", "Li", "Li", "Li", "Cl", "Cl", "Cl", "Cl", "Cl", "Cl", "Li", "Li", "Li", "Li", "Li", "Li", "Cl", "Cl", "Cl", "Cl", "Cl", "Cl", "Li", "Li", "Li", "Li", "Li", "Li", "Cl", "Cl", "Cl", "Cl", "Cl", "Cl", "Li", "Li", "Li", "Li", "Li", "Li", "Ru", "Ru", "Ru", "Ru", "Ru", "Ru", "Ru", "Ru", "Ru", "Ru", "Ru", "Ru", "Ru", "Ru", "Ru", "Ru", "Ru", "Ru", "Ru", "Ru", "Ru", "Ru", "Ru", "Ru", "Ru", "Ru", "Ru", "Ru", "Ru", "Ru", "Ru", "Ru", "Ru", "Ru", "Ru", "Ru", "Ru", "Ru", "Ru", "Ru", "Ru", "Ru", "Ru", "Ru", "Ru", "Ru", "Ru", "Ru"], "positions_angstrom": [[-1.797, 5.385, 5.5], [-1.797, 8.977, 5.5], [-1.797, 12.569, 5.5], [-5.389, 8.977, 5.5], [1.795, 5.385, 5.5], [1.795, 8.977, 5.5], [-0.002, 10.773, 5.667], [-3.594, 7.181, 5.667], [-3.594, 10.773, 5.667], [3.59, 7.181, 5.667], [-0.002, 3.589, 5.667], [-0.002, 7.181, 5.667], [-3.592, 3.592, 8.105], [-3.592, 7.184, 8.105], [-3.592, 10.776, 8.105], [0.0, 0.0, 8.105], [0.0, 3.592, 8.105], [0.0, 7.184, 8.105], [-1.796, 5.388, 8.105], [-1.796, 8.98, 8.105], [-5.388, 5.388, 8.105], [-5.388, 8.98, 8.105], [1.796, 5.388, 8.105], [-1.796, 1.796, 8.105], [-1.8, 5.387, 10.702], [-1.848, 8.995, 10.762], [-5.397, 5.404, 10.739], [-5.383, 8.978, 10.782], [1.821, 5.372, 10.726], [-1.734, 1.796, 10.765], [-3.591, 3.599, 10.625], [-3.595, 7.17, 10.548], [-3.594, 10.804, 10.55], [0.0, -0.021, 10.551], [0.008, 3.619, 10.548], [0.008, 7.181, 10.62], [0.022, 10.795, 13.196], [-3.605, 7.128, 13.455], [-3.664, 10.836, 13.46], [3.702, 7.129, 13.467], [0.031, 3.657, 13.452], [-0.004, 7.163, 13.124], [-1.778, 5.398, 13.273], [-1.7, 8.972, 13.322], [-1.764, 12.554, 13.36], [-5.381, 8.989, 13.259], [1.768, 5.407, 13.416], [1.706, 8.959, 13.33], [0.962, 16.18, 16.159], [2.449, 13.81, 16.107], [3.929, 11.358, 16.01], [-1.768, 16.187, 16.172], [-0.238, 13.8, 16.02], [1.232, 11.392, 16.099], [2.715, 8.978, 16.158], [-2.995, 13.851, 16.022], [-1.426, 11.354, 16.115], [0.047, 8.988, 16.142], [5.09, 13.848, 16.126], [-0.507, 18.495, 16.01], [-0.431, 17.02, 18.178], [1.068, 14.575, 18.153], [2.587, 12.191, 18.123], [4.054, 9.847, 18.171], [-1.608, 14.555, 18.131], [-0.128, 12.222, 18.132], [1.371, 9.82, 18.181], [2.888, 7.392, 18.164], [-2.834, 12.22, 18.092], [2.276, 16.984, 18.192], [3.761, 14.608, 18.183], [5.277, 12.173, 18.092], [0.949, 16.181, 20.301], [2.446, 13.786, 20.301], [3.942, 11.392, 20.301], [-1.745, 16.181, 20.301], [-0.248, 13.786, 20.301], [1.248, 11.392, 20.301], [2.745, 8.997, 20.301], [-2.942, 13.786, 20.301], [-1.446, 11.392, 20.301], [0.051, 8.997, 20.301], [5.14, 13.786, 20.301], [-0.548, 18.576, 20.301], [-0.448, 16.979, 22.429], [1.049, 14.584, 22.429], [2.546, 12.19, 22.429], [4.042, 9.795, 22.429], [-1.645, 14.584, 22.429], [-0.148, 12.19, 22.429], [1.348, 9.795, 22.429], [2.845, 7.4, 22.429], [-2.842, 12.19, 22.429], [2.246, 16.979, 22.429], [3.743, 14.584, 22.429], [5.24, 12.19, 22.429]]}, "structure_relaxed_by_DFT": {"cell_angstrom": [[3.592, 7.184, 0.0], [-7.184, 7.184, 0.0], [0.0, 0.0, 27.929]], "elements": ["Cl", "Cl", "Cl", "Cl", "Cl", "Cl", "Li", "Li", "Li", "Li", "Li", "Li", "Cl", "Cl", "Cl", "Cl", "Cl", "Cl", "Li", "Li", "Li", "Li", "Li", "Li", "Cl", "Cl", "Cl", "Cl", "Cl", "Cl", "Li", "Li", "Li", "Li", "Li", "Li", "Cl", "Cl", "Cl", "Cl", "Cl", "Cl", "Li", "Li", "Li", "Li", "Li", "Li", "Ru", "Ru", "Ru", "Ru", "Ru", "Ru", "Ru", "Ru", "Ru", "Ru", "Ru", "Ru", "Ru", "Ru", "Ru", "Ru", "Ru", "Ru", "Ru", "Ru", "Ru", "Ru", "Ru", "Ru", "Ru", "Ru", "Ru", "Ru", "Ru", "Ru", "Ru", "Ru", "Ru", "Ru", "Ru", "Ru", "Ru", "Ru", "Ru", "Ru", "Ru", "Ru", "Ru", "Ru", "Ru", "Ru", "Ru", "Ru"], "positions_angstrom": [[-1.797, 5.385, 5.5], [-1.797, 8.977, 5.5], [-1.797, 12.569, 5.5], [-5.389, 8.977, 5.5], [1.795, 5.385, 5.5], [1.795, 8.977, 5.5], [-0.002, 10.773, 5.667], [-3.594, 7.181, 5.667], [-3.594, 10.773, 5.667], [3.59, 7.181, 5.667], [-0.002, 3.589, 5.667], [-0.002, 7.181, 5.667], [-3.592, 3.592, 8.105], [-3.592, 7.184, 8.105], [-3.592, 10.776, 8.105], [0.0, 0.0, 8.105], [0.0, 3.592, 8.105], [0.0, 7.184, 8.105], [-1.796, 5.388, 8.105], [-1.796, 8.98, 8.105], [-5.388, 5.388, 8.105], [-5.388, 8.98, 8.105], [1.796, 5.388, 8.105], [-1.796, 1.796, 8.105], [-1.801, 5.383, 10.658], [-1.817, 8.99, 10.704], [-5.39, 5.389, 10.68], [-5.387, 8.976, 10.698], [1.809, 5.38, 10.677], [-1.771, 1.791, 10.704], [-3.585, 3.59, 10.643], [-3.586, 7.168, 10.662], [-3.59, 10.791, 10.666], [0.003, -0.018, 10.665], [-0.003, 3.605, 10.666], [-0.0, 7.18, 10.657], [0.026, 10.811, 13.216], [-3.612, 7.153, 13.313], [-3.63, 10.813, 13.314], [3.641, 7.133, 13.321], [0.022, 3.62, 13.302], [-0.013, 7.142, 13.147], [-1.786, 5.39, 13.224], [-1.717, 8.974, 13.286], [-1.789, 12.59, 13.252], [-5.388, 8.975, 13.175], [1.794, 5.358, 13.246], [1.729, 8.964, 13.296], [0.952, 16.186, 16.119], [2.439, 13.811, 16.064], [3.931, 11.367, 16.016], [-1.765, 16.198, 16.13], [-0.247, 13.805, 16.018], [1.232, 11.391, 16.062], [2.73, 8.992, 16.119], [-2.969, 13.827, 16.02], [-1.444, 11.378, 16.08], [0.046, 8.992, 16.105], [5.108, 13.83, 16.08], [-0.531, 18.529, 16.02], [-0.432, 17.001, 18.134], [1.085, 14.588, 18.1], [2.562, 12.21, 18.082], [4.077, 9.813, 18.139], [-1.62, 14.598, 18.093], [-0.124, 12.206, 18.082], [1.378, 9.824, 18.127], [2.869, 7.406, 18.103], [-2.814, 12.211, 18.075], [2.265, 17.0, 18.129], [3.772, 14.596, 18.108], [5.268, 12.201, 18.076], [0.945, 16.183, 20.214], [2.442, 13.789, 20.214], [3.938, 11.394, 20.214], [-1.749, 16.183, 20.214], [-0.252, 13.789, 20.214], [1.244, 11.394, 20.214], [2.741, 8.999, 20.214], [-2.946, 13.789, 20.214], [-1.45, 11.394, 20.214], [0.047, 8.999, 20.214], [5.136, 13.789, 20.214], [-0.552, 18.578, 20.214], [-0.452, 16.981, 22.342], [1.045, 14.587, 22.342], [2.542, 12.192, 22.342], [4.038, 9.797, 22.342], [-1.649, 14.587, 22.342], [-0.152, 12.192, 22.342], [1.344, 9.797, 22.342], [2.841, 7.403, 22.342], [-2.846, 12.192, 22.342], [2.242, 16.981, 22.342], [3.739, 14.587, 22.342], [5.236, 12.192, 22.342]]}, "run_times": ["search of a film's placings with PET-MAD (96 atoms): 53 s on 16 vCPUs (Intel Xeon).", "r²SCAN+rVV10 relaxation of a slab, 5 runs (48 to 96 atoms): 36 to 213 s each on 16 vCPUs (AMD EPYC, Intel Xeon).", "r²SCAN+rVV10 levels of a slab (96 atoms): 67 s on 16 vCPUs (Intel Xeon)."]}